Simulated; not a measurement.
{"formula": "MgPt3", "space_group": "I4/mmm", "property": "optical response and colour of a metal", "method": {"name": "r²SCAN", "program": "dft", "known_error": "In our tests on 21 metals, its reflectance near 633 nm missed the measured one by 4 percentage points in the median, but by 19 to 28 in copper, TiN and AuAl₂, and in an earlier test by 38 in VN."}, "notes": ["The spectrum is that of independent particles, without local fields or spin–orbit coupling. The free electrons' damping isn't calculated, but taken as 0.1 eV. The transitions between bands are smeared by 0.1 eV, and their lifetimes, which would smooth peaks and dips, are left out.", "A reflectance is a flat surface's at normal incidence, and the colour is that of its mirror reflection in daylight. They and ε are means over polarisations. The film is free-standing and has that mean ε, and the sunlight is AM1.5G. The sphere is far smaller than the wavelength, and a value for a range is a mean over photon energy.", "The lowest plasmon is taken as the first energy at which ε₁ rises through zero with an ε₂ under 2, or under 5 if that zero is sharp. The strongest peak of energy loss can lie far higher. Over 8 eV ε₁ often grazes zero, so the plasmon can be many eV wide, and another zero could have counted. Its energy hasn't been tested against measurement."], "structure": {"cell": {"a": 3.953, "c": 15.592}, "sites": [["Mg", "4e", 0, 0, 0.1231], ["Pt", "4c", 0, 0.5, 0], ["Pt", "4d", 0, 0.5, 0.25], ["Pt", "4e", 0, 0, 0.3758]], "relaxed_in": "r²SCAN", "starting_structure": "a calculated one from the Alexandria database"}, "values": {"unscreened_plasma_energy_of_free_electrons_eV": 4.13, "least_unscreened_plasma_energy_over_polarisations_eV": 2.89, "polarisation_of_plasmon_and_onset": "across c", "lowest_plasmon_eV": 20.62, "interband_onset_eV": null, "reflectance_percent": {"450 nm": 62, "550 nm": 66, "633 nm": 63, "650 nm": 63}, "permittivity_at_633_nm": {"ε1": -6.9, "ε2": 28}, "interband_ε2": {"0.5 eV": 65, "0.75 eV": 81, "1 eV": 54, "1.25 eV": 46, "1.5 eV": 36, "2 eV": 28, "3 eV": 14, "5 eV": 5.4}, "plasmonic_quality_−ε1/ε2_at_633_nm": 0.25, "colour_CIELAB": {"L*": 85, "a*": -2, "b*": 2, "C*": 3}, "sunlight_absorbed_by_an_opaque_piece_percent": 33, "daylight_through_a_10_nm_film_percent": 16, "width_of_hyperbolic_range_eV": 0.0, "absorption_of_a_small_sphere_in_water_um2_per_um3": {"400 to 700 nm": 13, "700 to 1350 nm": 3.5}, "mean_interband_ε2_from_800_to_2500_nm": 56}, "ground_state": {"method": "r²SCAN", "program": "dft", "energy_above_hull_meV_per_atom": 26, "magnetic_order": "none"}, "notes_on_the_results": {"notes": ["The free electrons' plasma energy is 4.13 eV (4.6 across c and 2.9 along c). The plasmon is given for light polarised across c, where the crystal conducts best. That polarisation's ε₁ first rises through zero at 7.87 eV, but with an ε₂ of 3.7 that is too damped to count as a plasmon. With such a loss a zero counts only if its width is under a fifth of its energy, and this one's width is more than that energy. The lowest zero that is sharp, or has little loss, is the plasmon at 20.62 eV.", "For light polarised across c, the ε₂ of the transitions between bands is already over 1 at 0.3 eV, the lowest energy that is looked at, so no onset is given. A clear window, in which it stays under 1 just above the plasmon, is looked for only where the plasmon lies under 5 eV.", "At 633 nm, by axis, ε is −1.8 + 26i across c and −17 + 33i along c. Depending on the polarisation, it reflects 59% across c and 72% along c, a contrast of 13 points.", "The absorption of a small sphere of it in water has no strong, clear peak between 0.5 and 5 eV, but rises to 91 μm² per μm³ by 5 eV. The sphere's plasmon needs ε₁ near −3.5 and a small ε₂.", "From 0.42 eV to 0.78 eV, ε₁ is negative for one polarisation and positive for another, and that is the widest of several such stretches. But to count as hyperbolic it has to be larger in size than ε₂ in both, and no such range is 0.05 eV wide. Within that stretch it comes nearest at 0.58 eV, where ε is −33 + 65i across c and 40 + 86i along c.", "The remaining notes are on the crystal's structure and ground state.", "The crystal lies 26 meV per atom above another structure of this formula, one from the Materials Project in space group Pm-3m."]}, "run_times": {"this_property": ["r²SCAN single point with independent-particle optics (8 atoms, 512 k-points, 134 bands, k·p interpolation between the k-points): 2.6 min on 4 vCPUs (Intel Xeon)."]}}